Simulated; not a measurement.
{"formula": "Li3MnTi2Se6", "space_group": "P-1", "property": "Bader charges", "method": {"name": "r²SCAN, with Bader's analysis of the density", "program": "our DFT code", "known_error": "In our tests on over 100 crystals, our DFT code's and VASP's mean charges of an element differed by 0.01 e in the median, and by about 0.3 e at most, in perchlorates, where our DFT code's match a calculation with all the electrons."}, "notes": ["A Bader charge is not an oxidation state: in a salt it's usually smaller, and in an alloy it also counts how the atoms share the space.", "Our own script averages the atoms' charges, and gives any maximum of the density on a bond between two like atoms of a non-metal or metalloid to those atoms.", "The remaining notes are on the crystal's structure and ground state.", "r²SCAN can choose the wrong magnetic order, or give one to a crystal that really has none."], "caution": "The crystal's structure or ground state is in some doubt; see the notes after the results.", "structure": {"cell": {"a": 6.468, "b": 6.468, "c": 6.72, "alpha": 71.08, "beta": 80.99, "gamma": 60.41}, "sites": [["Li", "1a", 0, 0, 0], ["Li", "2i", 0.3221, 0.3538, 0.0011], ["Mn", "1g", 0, 0.5, 0.5], ["Ti", "2i", 0.3475, 0.8465, 0.5009], ["Se", "2i", 0.0012, 0.2328, 0.2703], ["Se", "2i", 0.3423, 0.0759, 0.7466], ["Se", "2i", 0.3433, 0.576, 0.2712]], "relaxed_in": "r²SCAN", "starting_structure": "a calculated one from the Alexandria database"}, "values": {"mean_charges_e": {"Li": 0.9, "Mn": 1.19, "Ti": 1.7, "Se": -1.22}, "mean_basin_volumes_Å3": {"Li": 3.8, "Mn": 11.9, "Ti": 10.2, "Se": 31.3}}, "ground_state": {"method": "r²SCAN", "program": "our DFT code", "energy_above_hull_meV_per_atom": 17, "magnetic_order": "antiferromagnetic"}, "notes_on_the_results": {"notes": ["The remaining notes are on the crystal's structure and ground state.", "The crystal's relaxation began in space group C2/m with 12 atoms in the primitive cell, and didn't keep that symmetry.", "Without a U, the gap in r²SCAN of a compound with moments on an open d shell can be several times too narrow."]}, "run_times": {"this_property": ["Our DFT code, r²SCAN single point with Bader charges (24 atoms, 90 k-points, spin-polarised): 2.1 min on 16 vCPUs (Intel Xeon)."]}}